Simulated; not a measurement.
{"formula": "NbMnNi14", "space_group": "P4/mmm", "property": "orbital make-up of the electronic states", "method": {"name": "r²SCAN, with Löwdin's projections of the states", "program": "our DFT code", "known_error": "In our tests on 61 crystals, our DFT code and VASP agreed within 0.05 eV on a centre and 1 point on a share nine times in ten, but another choice of orbitals often changes a share by 10 to 60% of itself, and typically moves a centre by 0.1 eV, or by 0.3 for an early metal's d and 0.7 for a metal's p."}, "notes": ["Our DFT code projects the states on free atoms' orbitals, made orthogonal by Löwdin's method, and our own script averages over energy, so counts and shares are approximate.", "A shell's centre is the mean energy of the middle 80% of its filled states, over all its element's atoms, and its marks are the means around their 10% and 90% points. Its count includes its share of the bonds, so a formally empty shell has one too.", "Energies are from the Fermi level, and states are counted down to −12 eV, or −17 for Nb 4d. A shell may have gaps between its marks, so its centre is a mean and needn't be a level. Weight in a distant band can pull a mark far out, and the centre too.", "Densities of states are of both spins, and are converged to about 5%, except beside narrow peaks and in dips. Those at the Fermi level are averaged over about 0.1 eV, so beside a steep edge they take in its tail.", "The rest of the states lies in shells that aren't named, such as most elements' outer s, or in no orbital, as between the atoms. Most metals' empty p shells aren't projected on, so their neighbours' counts and shares take in part of that weight.", "The remaining notes are on the crystal's structure and ground state.", "r²SCAN can give a metal moments that are too large, or that the real one lacks, and can choose the wrong order."], "values": {"filled_shells": {"Nb 4d": {"electrons_per_atom": 4.4, "centre_eV": -3.6, "lower_mark_eV": -5.4, "upper_mark_eV": -1.0}, "Mn 3d": {"electrons_per_atom": 5.6, "centre_eV": -2.77, "lower_mark_eV": -4.7, "upper_mark_eV": -0.8}, "Ni 3d": {"electrons_per_atom": 8.8, "centre_eV": -2.25, "lower_mark_eV": -4.2, "upper_mark_eV": -0.8}}, "states_at_the_fermi_level_per_eV_per_atom": 1.11, "mean_states_per_eV_per_atom_in_ranges_from_the_fermi_level": {"−1.5 to 0 eV": 1.73, "−0.3 to 0 eV": 1.0, "0 to 0.3 eV": 0.99, "0 to 1.5 eV": 0.67}, "shares_at_the_fermi_level_percent": {"Ni 3d": 87, "Nb 4d": 3, "Mn 3d": 2, "the rest": 7}, "states_at_the_fermi_level_per_eV_per_atom_of_its_element": {"Nb 4d": 0.57, "Mn 3d": 0.36, "Ni 3d": 1.1}}, "structure": {"cell": {"a": 5.012, "c": 7.073}, "sites": [["Nb", "1a", 0, 0, 0], ["Mn", "1c", 0.5, 0.5, 0], ["Ni", "1b", 0, 0, 0.5], ["Ni", "1d", 0.5, 0.5, 0.5], ["Ni", "2e", 0, 0.5, 0.5], ["Ni", "2f", 0, 0.5, 0], ["Ni", "8r", 0.2516, 0.2516, 0.2583]], "relaxed_in": "r²SCAN", "starting_structure": "a calculated one from the Alexandria database"}, "ground_state": {"method": "r²SCAN", "program": "our DFT code", "energy_above_hull_meV_per_atom": 45, "magnetic_order": "ferromagnetic"}, "notes_on_the_results": {"notes": ["Within 1.5 eV of the Fermi level the density of states, per eV and atom and averaged over about 0.1 eV, is highest (3.01) at −1.00 eV. Within 1.5 eV of the Fermi level it is lowest (0.44) at +0.65 eV."]}, "run_times": {"this_property": ["Our DFT code, r²SCAN single point with density of states (16 atoms, 245 k-points, 1,690-point k-mesh for the density of states, spin-polarised): 1.7 min on 16 vCPUs (Intel Xeon)."]}}